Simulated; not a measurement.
{"formula": "Ba2Ge5Si3O18", "space_group": "P-6", "property": "surface energy and band edges", "of": {"face": "(1 0 -1 0)", "terminations": ["half a plane of O, with 2 O at 1.12 Å and Ge2O2 at 1.26 Å beneath it as cut", "half a plane of O, with 2 O at 0.09 Å and 2 Ba at 0.67 Å beneath it as cut"]}, "method": {"name": "r²SCAN on a slab", "program": "dft"}, "notes": ["The cut leaves half of one plane on each side, and a face that ends in a whole plane can have very different values.", "The slab's two sides differ, so its energy and stress are their means, and any pair of numbers is in the order of the terminations.", "The slab is bare and stoichiometric. A learned potential (PET-OMat) chose its cut.", "The remaining notes are on the crystal's structure and ground state.", "The gap in r²SCAN is typically 20 to 30% too narrow, by our tests."], "caution": "Some of these results are doubtful; see the notes after them.", "values": {"mean_surface_energy_J_per_m2": null, "ionisation_energy_eV": null, "electron_affinity_eV": null}, "structure": {"cell": {"a": 6.692, "c": 9.763}, "sites": [["Ba", "2g", 0, 0, 0.2532], ["Ge", "2h", "1/3", "2/3", 0.2579], ["Ge", "3j", 0.4496, 0.0247, 0], ["Si", "3k", 0.457, 0.4153, 0.5], ["O", "3j", 0.3845, 0.2518, 0], ["O", "3k", 0.4105, 0.1481, 0.5], ["O", "6l", 0.0987, 0.6666, 0.3628], ["O", "6l", 0.1152, 0.4237, 0.1487]], "relaxed_in": "r²SCAN", "starting_structure": "a calculated one from the Materials Project", "slab": {"atoms": 168, "thickness_A": 17.4, "surface_cell": {"a": 9.76, "b": 13.38, "gamma": 90.0}}}, "ground_state": {"method": "r²SCAN", "program": "dft", "energy_above_hull_meV_per_atom": 12, "magnetic_order": "none"}, "notes_on_the_results": {"notes": ["As cut, the slab has an electric field inside, from a polar cut or from charge that passes between its sides, and it wasn't relaxed. Another termination of this face needn't have one. Such a field tilts a slab's levels, and makes its energy depend on its thickness. So its figures are unreliable, and none is given as a value.", "The cut breaks 10.7 Ba–O (2.74 to 3.35 Å) and 6.1 Ge–O (1.73 to 1.88 Å) bonds per nm², besides 3.1 Ba–O (3.41 Å) contacts, for the two new faces together."], "on_the_method": {"known_error": "None applies, since it gives no value."}}, "run_times": {"this_property": ["The learned potential PET-OMat, first guess at the structure, which DFT may not use (28 atoms): 12 s on 4 vCPUs (AMD EPYC).", "The learned potential PET-OMat, screening and relaxations of candidate slabs, 6 runs: from 2.2 min to 14 min (both of those: at most 128 atoms, 1 face) on 16 vCPUs, summing to 45 min.", "r²SCAN single point, 21 runs: from 32 s (56 atoms, 30 k-points) to 41 min (168 atoms, 45 k-points, cell with vacuum) on 16 vCPUs (Intel Xeon), summing to 3.3 h.", "r²SCAN single point, 3 runs (28 atoms): from 47 s (45 k-points) to 55 s (30 k-points) on 4 vCPUs (Intel Xeon), summing to 2.5 min.", "r²SCAN single point, 3 runs: from 39 s (28 atoms, 42 k-points) to 4.3 min (28 atoms, 105 k-points) on 4 vCPUs, summing to 5.6 min.", "r²SCAN single point, 3 runs: from 89 s (84 atoms, 15 k-points, cell with vacuum) to 2.3 min (28 atoms, 648 k-points) on 16 vCPUs (AMD EPYC), summing to 5.4 min.", "r²SCAN relaxation in a fixed cell (84 atoms, 6 k-points, cell with vacuum, 9 steps): 67 s on 16 vCPUs (AMD EPYC).", "r²SCAN single point with band energies, 2 runs (28 atoms, bands at 1 k-point): 18 s (18 k-points) and 20 s (3×3×3 k-mesh) on 4 vCPUs (Intel Xeon).", "HSE06 single point with band energies (28 atoms, 18 k-points, bands at 1 k-point): 44 s on 16 vCPUs (AMD EPYC).", "Together these used 67 vCPU-hours.", "These runs were for 8 cuts of its faces together."]}}